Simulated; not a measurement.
{"formula": "La2NiGaSe5", "space_group": "Cmc2_1", "property": "band gap and magnetic moments under pressure", "method": {"name": "r²SCAN, from cells of slightly less and more volume with the shape and atoms relaxed, at 0 K", "program": "dft", "known_error": "In our tests of r²SCAN on nine mostly stiff crystals without moments, the gap's dE/d ln V was on average 1.0 eV from the measured one and its dE/dP 7 meV per GPa, though a soft crystal's error per GPa can be many times that, and those tests say nothing of a magnet's slopes."}, "notes": ["The remaining notes are on the crystal's structure and ground state.", "r²SCAN can choose the wrong magnetic order, or give one to a crystal that really has none."], "caution": "Some of these results are doubtful; see the notes after them.", "values": {"gap_slope_with_pressure_meV_per_GPa": 1.4, "gap_slope_with_log_volume_eV": -0.07, "least_direct_gap_slope_with_log_volume_eV": null, "log_moment_slope_with_log_volume": 0.52, "hydrostatic_bulk_modulus_GPa": 49.4}, "structure": {"cell": {"a": 4.137, "b": 18.22, "c": 11.831}, "sites": [["La", "4a", 0, 0.1089, 0], ["La", "4a", 0, 0.1352, 0.3764], ["Ni", "4a", 0, 0.2669, 0.536], ["Ga", "4a", 0, 0.4247, 0.2327], ["Se", "4a", 0, 0.0499, 0.6249], ["Se", "4a", 0, 0.3102, 0.3392], ["Se", "4a", 0, 0.294, 0.028], ["Se", "4a", 0, 0.3602, 0.6789], ["Se", "4a", 0, 0.5039, 0.3988]], "relaxed_in": "r²SCAN", "starting_structure": "a calculated one from the Alexandria database"}, "ground_state": {"method": "r²SCAN", "program": "dft", "energy_above_hull_meV_per_atom": 90, "band_gap_eV": 0.28, "magnetic_order": "antiferromagnetic"}, "notes_on_the_results": {"notes": ["With 1% less and more volume (steps of 0.01 in ln V), and the shape and atoms relaxed, in the same magnetic order, the pressure changes by +0.51 and −0.48 GPa, which is a bulk modulus of 49.4 GPa. Each 1% of volume changes a by 0.11%, b by 0.44% and c by 0.45%.", "The r²SCAN gap changes by 0 meV when squeezed and by −1 meV when stretched, so dE/d ln V is −0.07 eV and dE/dP is 1.4 meV per GPa.", "The least direct gap changes by +5 meV when squeezed and by −10 meV when stretched. Those make no single slope. The squeezed side alone gives a dE/d ln V of −0.52 eV and the stretched side −1.00, and neither counts as a result.", "The integral of the spin density's size, which is 0.13 μB per atom, changes by −0.50% when squeezed and by +0.54% when stretched, so d ln m/d ln V is 0.52.", "A slope of under 1 eV in the volume is within the method's error, so even its sign is unsure.", "The remaining notes are on the crystal's structure and ground state.", "Calculated moments can open a gap as narrow as this crystal's in one that is really a metal, as r²SCAN's do in TaSe₂, though a real gap may also be wider."]}, "run_times": {"this_property": ["r²SCAN relaxation in a fixed cell, 7 runs (36 atoms, 40 k-points, spin-polarised): from 2.7 min (1 step) to 6.4 min (5 steps) on 16 vCPUs (Intel Xeon), summing to 30 min.", "r²SCAN single point with band energies, 3 runs (36 atoms, 40 k-points, bands at 80 k-points, spin-polarised): 6.0 to 7.1 min each on 16 vCPUs (Intel Xeon), summing to 20 min.", "Together these used 13 vCPU-hours."]}}